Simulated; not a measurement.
{"formula": "Sr3ScSb3", "space_group": "P2_1/c", "property": "surface energy and band edges", "of": {"face": "(0 0 1)", "termination": "Sr, with Sb at 0.79 Å beneath it as cut"}, "method": {"name": "r²SCAN+rVV10 on a slab, with HSE06 for the band edges that are marked so", "program": "dft", "known_error": "In our tests on ten faces, ionisation energies were on average 0.4 eV off in HSE06 and 0.8 in r²SCAN, and up to 1.1 and 1.7 too low (MgO), and seven faces' affinities 0.3 and 0.4 eV off on average, and up to 0.9 and 1.2; the surface energy is untested."}, "notes": ["The slab is bare and stoichiometric. A learned potential (PET-OMat) chose its cut and starting positions, from which r²SCAN+rVV10 relaxed it, with its middle held. A reconstruction may have been missed.", "The values leave out spin–orbit coupling.", "The remaining notes are on the crystal's structure and ground state.", "The gap in r²SCAN+rVV10 is typically 20 to 30% too narrow, by our tests."], "values": {"surface_energy_J_per_m2": 0.62, "ionisation_energy_eV": 3.52, "electron_affinity_eV": 2.16, "ionisation_energy_hse06_eV": 3.62, "electron_affinity_hse06_eV": 1.86, "gap_at_face_eV": 1.36, "tensile_surface_stress_averaged_over_directions_N_per_m": 0.0, "outer_atoms_move_out_from_slab_middle_A": {"Sr": -0.14}}, "structure": {"cell": {"a": 9.324, "b": 8.369, "c": 13.035, "beta": 98.88}, "sites": [["Sr", "4e", 0.0928, 0.2373, 0.0841], ["Sr", "4e", 0.2223, 0.7399, 0.2254], ["Sr", "4e", 0.4007, 0.1854, 0.8865], ["Sc", "4e", 0.3169, 0.5806, 0.9644], ["Sb", "4e", 0.0969, 0.0771, 0.3362], ["Sb", "4e", 0.2457, 0.6014, 0.4945], ["Sb", "4e", 0.4372, 0.0803, 0.6469]], "relaxed_in": "r²SCAN+rVV10", "starting_structure": "a guess, made by putting other elements into another crystal's structure, and relaxing or resizing it with learned potentials", "slab": {"atoms": 56, "thickness_A": 25.8, "surface_cell": {"a": 8.37, "b": 9.32, "gamma": 90.0}}}, "ground_state": {"method": "r²SCAN+rVV10", "program": "dft", "energy_above_hull_meV_per_atom": 8, "magnetic_order": "none"}, "notes_on_the_results": {"notes": ["The cut breaks 12.8 Sr–Sb (3.31 to 3.67 Å) bonds per nm², besides 2.6 Sr–Sc (3.45 Å) contacts, for the two new faces together."]}, "run_times": {"this_property": ["The learned potential PET-OMat, first guess at the structure, which DFT may not use (28 atoms): 10 s on 4 vCPUs (Intel Xeon).", "The learned potential PET-OMat, screening and relaxations of candidate slabs, 4 runs: from 79 s (at most 128 atoms, 1 face) to 6.4 min (at most 128 atoms, 13 faces) on 16 vCPUs, summing to 12 min.", "r²SCAN+rVV10 relaxation in a fixed cell, 8 runs (4 k-points, cell with vacuum): from 26 s (28 atoms, 4 steps) to 2.1 min (56 atoms, 11 steps) on 16 vCPUs (AMD EPYC), summing to 9.2 min.", "r²SCAN+rVV10 single point, 13 runs: from 10 s (28 atoms, 18 k-points) to 73 s (84 atoms, 6 k-points, cell with vacuum) on 16 vCPUs, summing to 7.9 min.", "r²SCAN+rVV10 single point (28 atoms, 4 k-points, cell with vacuum): 41 s on 4 vCPUs (AMD EPYC).", "r²SCAN+rVV10 single point with band energies, 5 runs: from 15 s (28 atoms, 18 k-points, bands at 1 k-point) to 4.3 min (84 atoms, 6 k-points, bands at 14 k-points, cell with vacuum) on 16 vCPUs (AMD EPYC), summing to 13 min.", "r²SCAN+rVV10 single point with band energies (28 atoms, 8 k-points, bands at 1 k-point): 26 s on 4 vCPUs (AMD EPYC).", "HSE06 single point (28 atoms, 9 k-points): 34 s on 32 vCPUs (Intel Xeon).", "HSE06 single point, 3 runs (cell with vacuum): from 58 s (28 atoms, 4 k-points) to 98 s (56 atoms, 2 k-points) on 16 vCPUs (AMD EPYC), summing to 3.9 min.", "Together these used 13 vCPU-hours.", "These runs were for 4 cuts of its faces together."]}}